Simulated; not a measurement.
{"formula": "KSb", "space_group": "P2_1/c", "property": "band gap", "method": {"name": "HSE06, without phonons or spin–orbit coupling, but for the values that name the coupling", "program": "dft", "known_error": "In our tests on 150 semiconductors to which it gave 1 to 4 eV, HSE06 missed the measured gap by 0.3 eV on average, and was up to about 1 eV too narrow in ionic ones."}, "notes": ["HSE06's band edges were sought on its k-mesh, at points where the ground state's bands lie at or near their edges, and where its own levels pointed to a narrower gap. So a place that symmetry doesn't fix is usually taken from those bands, and is only rough.", "The change that spin–orbit coupling makes to the gap is from HSE06 made self-consistent with it.", "In our tests on 16 gaps under 4 eV, HSE06 with the coupling was 0.2 eV narrower than measured on average, and it can be 1 eV narrower in an ionic crystal.", "Coordinates of k are in the reciprocal axes of the conventional cell."], "caution": "The crystal's structure or ground state is in some doubt; see the notes after the results.", "values": {"band_gap_eV": 1.23, "gap_type": "indirect, but nearly direct", "valence_top_at": "near k = (0.12, 0, 0.25)", "conduction_bottom_at": "near k = (0.25, 0, −0.06)", "least_direct_gap_eV": 1.25, "least_direct_gap_at": "near k = (0.23, 0, −0.01)", "band_gap_with_spin_orbit_eV": 1.18, "least_direct_gap_with_spin_orbit_eV": 1.2}, "measured": ["Measured: band gap 0.9 eV."], "structure": {"cell": {"a": 7.149, "b": 6.932, "c": 13.352, "beta": 115.02}, "sites": [["K", "4e", 0.2205, 0.0992, 0.3313], ["K", "4e", 0.2403, 0.6675, 0.5325], ["Sb", "4e", 0.3175, 0.1677, 0.6217], ["Sb", "4e", 0.3207, 0.5995, 0.2869]], "relaxed_in": "r²SCAN+rVV10", "starting_structure": "a measured one from the Crystallography Open Database"}, "ground_state": {"method": "r²SCAN+rVV10", "program": "dft", "energy_above_hull_meV_per_atom": 0, "band_gap_eV": 0.94, "band_gap_with_spin_orbit_eV": 0.91, "magnetic_order": "none"}, "notes_on_the_results": {"notes": ["At their nearest, the two edges' k-points lie 0.15 Å⁻¹ apart.", "The remaining notes are on the crystal's structure and ground state.", "Learned potentials relaxed some other structures of this formula and put them higher, and DFT didn't calculate them, so one may still be lower."]}, "run_times": {"this_property": ["HSE06 single point with band energies (16 atoms, 24 k-points, bands at 6 k-points): 27 s on 32 vCPUs (AMD EPYC).", "HSE06 single point with band energies (16 atoms, 8 k-points, bands at 3 k-points): 33 s on 16 vCPUs (AMD EPYC).", "HSE06+SOC single point with band energies (16 atoms, 8 k-points, bands at 3 k-points): 2.4 min on 32 vCPUs (AMD EPYC).", "Together these used 98 vCPU-minutes."]}}